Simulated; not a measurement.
{"formula": "ScNiRhPt", "space_group": "Pmmm", "property": "optical response and colour of a metal", "method": {"name": "r²SCAN", "program": "dft", "known_error": "In our tests on 21 metals, its reflectance near 633 nm missed the measured one by 4 percentage points in the median, but by 19 to 28 in copper, TiN and AuAl₂, and in an earlier test by 38 in VN."}, "notes": ["The spectrum is that of independent particles, without local fields or spin–orbit coupling. The free electrons' damping isn't calculated, but taken as 0.1 eV. The transitions between bands are smeared by 0.1 eV, and their lifetimes, which would smooth peaks and dips, are left out.", "A reflectance is a flat surface's at normal incidence, and the colour is that of its mirror reflection in daylight. They and ε are means over polarisations. The film is free-standing and has that mean ε, and the sunlight is AM1.5G. The sphere is far smaller than the wavelength, and a value for a range is a mean over photon energy. The dip is the lowest clear local minimum from 390 to 750 nm, and its place is only rough.", "These are the figures of the magnetic order that is given, and can change much with that order. The plasma energy and colour can be far off if the moments are false.", "The lowest plasmon is taken as the first energy at which ε₁ rises through zero with an ε₂ under 2, or under 5 if that zero is sharp. The strongest peak of energy loss can lie far higher. Over 8 eV ε₁ often grazes zero, so the plasmon can be many eV wide, and another zero could have counted. Its energy hasn't been tested against measurement.", "The remaining notes are on the crystal's structure and ground state.", "r²SCAN can give a metal moments that are too large, or that the real one lacks, and can choose the wrong order."], "values": {"unscreened_plasma_energy_of_free_electrons_eV": 5.04, "least_unscreened_plasma_energy_over_polarisations_eV": 4.8, "polarisation_of_plasmon_and_onset": "none, as they are those of the mean ε", "lowest_plasmon_eV": 11.73, "interband_onset_eV": null, "reflectance_percent": {"450 nm": 58, "550 nm": 54, "633 nm": 53, "650 nm": 54}, "permittivity_at_633_nm": {"ε1": 4.0, "ε2": 22}, "dip_in_reflectance": {"wavelength_nm": 620, "reflectance_percent": 53}, "interband_ε2": {"0.5 eV": 28, "0.75 eV": 35, "1 eV": 39, "1.25 eV": 33, "1.5 eV": 26, "2 eV": 22, "3 eV": 22, "5 eV": 8.2}, "colour_CIELAB": {"L*": 79, "a*": 1, "b*": -4, "C*": 4}, "sunlight_absorbed_by_an_opaque_piece_percent": 41, "daylight_through_a_10_nm_film_percent": 18, "width_of_hyperbolic_range_eV": 0.0, "absorption_of_a_small_sphere_in_water_um2_per_um3": {"400 to 700 nm": 11, "700 to 1350 nm": 4.6}, "mean_interband_ε2_from_800_to_2500_nm": 33}, "structure": {"cell": {"a": 3.734, "b": 3.877, "c": 3.995}, "sites": [["Sc", "1a", 0, 0, 0], ["Ni", "1g", 0, 0.5, 0.5], ["Rh", "1f", 0.5, 0.5, 0], ["Pt", "1d", 0.5, 0, 0.5]], "relaxed_in": "r²SCAN", "starting_structure": "a calculated one from the Alexandria database"}, "ground_state": {"method": "r²SCAN", "program": "dft", "energy_above_hull_meV_per_atom": 4, "magnetic_order": "ferromagnetic"}, "notes_on_the_results": {"notes": ["The free electrons' plasma energy is 5.04 eV (4.8 along a, 5.2 along b and 5.1 along c). The mean ε₁ first rises through zero at 1.52 eV, but with an ε₂ of 26 that is too damped to count as a plasmon. The lowest zero that is sharp, or has little loss, is the plasmon at 11.73 eV.", "Up to 8 eV, the mean ε₂ of the transitions between bands has local peaks of 40 at 1.0 eV and 26 at 2.5 eV. It is already over 1 at 0.3 eV, the lowest energy that is looked at, so no onset is given. A clear window, in which it stays under 1 just above the plasmon, is looked for only where the plasmon lies under 5 eV.", "At 633 nm, by axis, ε is 9.9 + 21i along a, −0.89 + 21i along b and 3.0 + 24i along c. Depending on the polarisation, it reflects 50% along a, 55% along b and 55% along c, a contrast of 5 points.", "The absorption of a small sphere of it in water has no strong, clear peak between 0.5 and 5 eV, but rises to 61 μm² per μm³ by 5 eV. The sphere's plasmon needs ε₁ near −3.5 and a small ε₂.", "From 1.03 eV to 1.99 eV, ε₁ is negative for one polarisation and positive for another, and that is the widest of several such stretches. But to count as hyperbolic it has to be larger in size than ε₂ in both, and no such range is 0.05 eV wide. Within that stretch it comes nearest at 1.42 eV, where ε is 6.4 + 23i along a, −8.0 + 30i along b and −2.3 + 34i along c."]}, "run_times": {"this_property": ["r²SCAN single point with independent-particle optics (4 atoms, 3,640 k-points, 1,820-point k-mesh for the optics, 72 bands, k·p interpolation between the k-points, spin-polarised): 62 s on 16 vCPUs (AMD EPYC)."]}}